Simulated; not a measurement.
{"formula": "Tl2Au2P2Se6", "space_group": "C2/m", "property": "surface energy and band edges", "of": {"face": "(0 1 0)", "termination": "2 Se (out of AuSe2), with Au (out of AuSe2) at 0.17 Å and Tl2P2Se2 at 1.84 Å beneath it as cut"}, "method": {"name": "r²SCAN+rVV10 on a slab, with HSE06 for the band edges that are marked so", "program": "dft", "known_error": "In our tests on ten faces, ionisation energies were on average 0.4 eV off in HSE06 and 0.8 in r²SCAN, and up to 1.1 and 1.7 too low (MgO), and seven faces' affinities 0.3 and 0.4 eV off on average, and up to 0.9 and 1.2; the surface energy is untested."}, "notes": ["The cut isn't flat, but goes round some atoms.", "The slab is bare and stoichiometric. A learned potential (PET-OMat) chose its cut and starting positions, from which r²SCAN+rVV10 relaxed it, with its middle held. A reconstruction may have been missed.", "The remaining notes are on the crystal's structure and ground state.", "Without spin–orbit coupling, a narrow gap in r²SCAN+rVV10 of a compound of Sb, Te, Hg or Tl can be too wide as well as too narrow."], "structure": {"cell": {"a": 12.248, "b": 7.163, "c": 8.363, "beta": 121.6}, "sites": [["Tl", "4i", 0.2186, 0, 0.7731], ["Au", "4g", 0, 0.2673, 0], ["P", "4i", 0.4664, 0, 0.3463], ["Se", "4i", 0.2598, 0, 0.1826], ["Se", "8j", 0.0604, 0.2435, 0.3262]], "relaxed_in": "r²SCAN+rVV10", "starting_structure": "a measured one from the Crystallography Open Database", "slab": {"atoms": 60, "thickness_A": 17.9, "surface_cell": {"a": 8.36, "b": 10.61, "gamma": 100.6}}}, "values": {"surface_energy_J_per_m2": 0.27, "ionisation_energy_eV": 5.51, "electron_affinity_eV": 4.4, "ionisation_energy_hse06_eV": 5.8, "electron_affinity_hse06_eV": 4.2, "gap_at_face_eV": 1.12, "tensile_surface_stress_averaged_over_directions_N_per_m": 0.1, "outer_atoms_move_out_from_slab_middle_A": {"Se": -0.03}}, "ground_state": {"method": "r²SCAN+rVV10", "program": "dft", "energy_above_hull_meV_per_atom": 0, "magnetic_order": "none"}, "notes_on_the_results": {"notes": ["The cut breaks 13.8 Tl–Se (3.53 to 3.63 Å) bonds per nm², besides 4.6 Au–Se (3.32 Å) contacts, for the two new faces together.", "The values leave out spin–orbit coupling, which takes the crystal's gap from 1.12 to 1.07 eV, and can move both band edges."]}, "run_times": {"this_property": ["The learned potential PET-OMat, first guess at the structure, which DFT may not use (12 atoms): 8 s on 4 vCPUs (Intel Xeon).", "The learned potential PET-OMat, screening and relaxations of candidate slabs, 3 runs (at most 128 atoms): from 86 s (1 face) to 4.8 min (14 faces) on 16 vCPUs (AMD EPYC), summing to 7.9 min.", "r²SCAN+rVV10 relaxation in a fixed cell, 8 runs (cell with vacuum): from 21 s (24 atoms, 6 k-points, 7 steps) to 46 s (60 atoms, 4 k-points, 7 steps) on 16 vCPUs (AMD EPYC), summing to 4.1 min.", "r²SCAN+rVV10 single point, 10 runs: from 9 s (24 atoms, 9 k-points, cell with vacuum) to 40 s (36 atoms, 16 k-points, cell with vacuum) on 16 vCPUs, summing to 3.1 min.", "r²SCAN+rVV10 single point, 6 runs: from 13 s (12 atoms, 42 k-points) to 39 s (24 atoms, 6 k-points, cell with vacuum) on 4 vCPUs (AMD EPYC), summing to 2.2 min.", "r²SCAN+rVV10 single point with band energies, 4 runs (cell with vacuum): from 30 s (36 atoms, 9 k-points, bands at 16 k-points) to 82 s (60 atoms, 6 k-points, bands at 17 k-points) on 16 vCPUs (AMD EPYC), summing to 3.5 min.", "r²SCAN+rVV10 single point with band energies, 2 runs (12 atoms, bands at 1 k-point): 9 s (3×3×3 k-mesh) and 14 s (60 k-points) on 4 vCPUs (AMD EPYC).", "HSE06 single point with band energies (12 atoms, 60 k-points, bands at 5 k-points): 34 s on 16 vCPUs (AMD EPYC).", "HSE06 single point, 4 runs (cell with vacuum): from 27 s (24 atoms, 4 k-points) to 90 s (36 atoms, 4 k-points) on 16 vCPUs (AMD EPYC), summing to 3.9 min.", "Together these used 6.3 vCPU-hours.", "These runs were for 4 cuts of its faces together."]}}